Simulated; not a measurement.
{"formula": "NdRh4B4", "space_group": "P4_2/nmc", "property": "phonon spectrum", "method": {"name": "harmonic phonons by finite displacements in r²SCAN", "program": "Our DFT code for the forces and phonopy 4.13 for the interpolation, with our own scripts for the force constants and sums", "known_error": "In our tests on crystals that r²SCAN makes metals without moments, the entropy at 298 K was typically 2% from the measured one and at worst 13% too low (13 crystals), the highest optical frequency at Γ, without any longitudinal shift, typically 4% and at worst 14% (14), and the zone's boundary wasn't tested."}, "notes": ["The force constants are from frozen waves at 6 distinct wavevectors, on a superlattice that is at least 10 Å across.", "The electrons are smeared by 0.15 eV, which weakens any anomaly that comes from the Fermi surface.", "The sums over the modes are given whether or not the crystal survives to each temperature, and leave out anharmonicity, thermal expansion and the electrons' part.", "The sums also lack the part of the 4f electrons that are held in the core.", "The k-points can move a metal's low modes far: in our tests a denser mesh raised one by half in one metal, and made a large imaginary one real in another.", "An instability that the Fermi surface causes between the calculated wavevectors could be missed, as could a weak one to a uniform strain.", "The Debye temperature is that of a Debye spectrum with the same mean frequency, and can lie far from the usual one, which rests on the sound waves.", "The dispersion's lines are in the reciprocal axes of the conventional cell, and run from Γ up to the wave that doubles the primitive cell. A point with * is interpolated, which is least sure for the lowest branches, and can make a real mode imaginary.", "Our tests of these vibrations against measurement had no crystal with a partly filled 4f shell in the core.", "The remaining notes are on the crystal's structure and ground state.", "A real form can lie above another if it is made at high pressure or temperature. DFT can also misrank two forms, as r²SCAN puts rutile above anatase, and hcp Co above bcc.", "Nd is calculated as trivalent, with its 4f electrons held in the core, so their moment and levels are left out. Its PAW file is pslibrary's, regenerated with an added f projector that was set by agreement with VASP."], "caution": "The crystal's structure or ground state is in some doubt; see the notes after the results.", "values": {"has_imaginary_modes": false, "highest_frequency_cm-1": 719, "optical_frequencies_at_gamma_cm-1": [81, 81, 101, 107, 107, 118, 118, 123, 129, 129, 130, 130, 130, 142, 144, 157, 157, 158, 160, 165, 168, 169, 169, 280, 284, 285, 290, 322, 322, 325, 325, 380, 380, 383, 407, 411, 412, 421, 434, 439, 439, 446, 452, 464, 464, 464, 464, 658, 687, 688, 719], "frequencies_at_zone_boundary_cm-1": {"Z": [49, 49, 68, 68, 103, 103, 111, 111, 114, 114, 121, 121, 127, 127, 128, 128, 133, 133, 143, 143, 164, 164, 169, 169, 180, 180, 281, 281, 287, 287, 322, 322, 327, 327, 379, 379, 395, 395, 414, 414, 428, 428, 441, 441, 443, 443, 445, 445, 478, 478, 665, 665, 709, 709], "X": [86, 86, 89, 89, 94, 94, 104, 104, 109, 109, 118, 118, 123, 123, 143, 143, 144, 144, 162, 162, 166, 166, 172, 172, 220, 220, 229, 229, 260, 260, 322, 322, 336, 336, 384, 384, 390, 390, 405, 405, 421, 421, 447, 447, 454, 454, 463, 463, 491, 491, 651, 651, 683, 683], "R": [92, 92, 92, 92, 101, 101, 104, 104, 105, 105, 107, 107, 124, 124, 141, 141, 149, 149, 160, 160, 162, 162, 179, 179, 222, 222, 226, 226, 260, 260, 321, 321, 333, 333, 381, 381, 390, 390, 411, 411, 423, 423, 444, 444, 454, 454, 468, 468, 488, 488, 650, 650, 683, 683], "A": [93, 93, 93, 93, 102, 102, 114, 114, 114, 114, 126, 126, 131, 131, 134, 134, 162, 162, 162, 162, 177, 177, 214, 214, 218, 218, 222, 222, 222, 222, 319, 319, 320, 320, 389, 389, 389, 389, 412, 412, 416, 416, 445, 445, 455, 455, 455, 455, 492, 492, 644, 644, 644, 644], "M": [94, 94, 96, 96, 97, 97, 105, 105, 113, 113, 124, 124, 126, 126, 149, 149, 158, 158, 161, 161, 165, 165, 218, 218, 219, 219, 222, 222, 222, 222, 320, 320, 321, 321, 379, 379, 391, 391, 414, 414, 416, 416, 442, 442, 448, 448, 464, 464, 492, 492, 646, 646, 649, 649]}, "dispersion_cm-1": {"(ζ, 0, 0)": {"ζ = 0": [0, 0, 0, 81, 81, 101, 107, 107, 118, 118, 123, 129, 129, 130, 130, 130, 142, 143, 157, 157, 158, 160, 165, 168, 169, 169, 280, 284, 285, 290, 322, 322, 325, 325, 380, 380, 383, 407, 411, 412, 421, 434, 439, 439, 446, 452, 464, 464, 464, 464, 658, 687, 688, 719], "ζ = 1/4*": [45, 51, 85, 92, 93, 101, 110, 111, 113, 116, 117, 120, 125, 127, 141, 141, 143, 144, 149, 158, 159, 165, 166, 169, 173, 184, 269, 269, 270, 273, 321, 324, 328, 333, 379, 384, 389, 400, 405, 410, 411, 433, 442, 445, 446, 461, 463, 464, 466, 483, 653, 676, 680, 704], "ζ = 1/2": [86, 86, 89, 89, 94, 94, 104, 104, 109, 109, 118, 118, 123, 123, 143, 143, 144, 144, 162, 162, 166, 166, 172, 172, 220, 220, 229, 229, 260, 260, 322, 322, 336, 336, 384, 384, 390, 390, 405, 405, 421, 421, 447, 447, 454, 454, 463, 463, 491, 491, 651, 651, 683, 683]}, "(ζ, ζ, 0)": {"ζ = 0": [0, 0, 0, 81, 81, 101, 107, 107, 118, 118, 123, 129, 129, 130, 130, 130, 142, 143, 157, 157, 158, 160, 165, 168, 169, 169, 280, 284, 285, 290, 322, 322, 325, 325, 380, 380, 383, 407, 411, 412, 421, 434, 439, 439, 446, 452, 464, 464, 464, 464, 658, 687, 688, 719], "ζ = 1/4*": [59, 76, 91, 94, 101, 101, 109, 112, 114, 115, 115, 130, 131, 137, 143, 144, 144, 145, 154, 158, 163, 165, 167, 173, 175, 186, 258, 260, 261, 264, 320, 327, 327, 327, 375, 389, 393, 396, 400, 410, 411, 434, 441, 442, 445, 459, 466, 473, 474, 479, 651, 668, 668, 687], "ζ = 1/2": [94, 94, 96, 96, 97, 97, 105, 105, 113, 113, 124, 124, 126, 126, 149, 149, 158, 158, 161, 161, 165, 165, 218, 218, 219, 219, 222, 222, 222, 222, 320, 320, 321, 321, 379, 379, 391, 391, 414, 414, 416, 416, 442, 442, 448, 448, 464, 464, 492, 492, 646, 646, 649, 649]}, "(0, 0, ζ)": {"ζ = 0": [0, 0, 0, 81, 81, 101, 107, 107, 118, 118, 123, 129, 129, 130, 130, 130, 142, 143, 157, 157, 158, 160, 165, 168, 169, 169, 280, 284, 285, 290, 322, 322, 325, 325, 380, 380, 383, 407, 411, 412, 421, 434, 439, 439, 446, 452, 464, 464, 464, 464, 658, 687, 688, 719], "ζ = 1/4*": [30, 30, 70, 77, 77, 103, 104, 104, 118, 118, 123, 124, 125, 125, 129, 129, 143, 143, 145, 151, 161, 161, 169, 169, 174, 176, 280, 282, 286, 289, 322, 322, 326, 326, 379, 379, 386, 407, 409, 416, 420, 436, 440, 440, 444, 444, 452, 452, 474, 474, 659, 675, 700, 716], "ζ = 1/2": [49, 49, 68, 68, 103, 103, 111, 111, 114, 114, 121, 121, 127, 127, 128, 128, 133, 133, 143, 143, 164, 164, 169, 169, 180, 180, 281, 281, 287, 287, 322, 322, 327, 327, 379, 379, 395, 395, 414, 414, 428, 428, 441, 441, 443, 443, 445, 445, 478, 478, 665, 665, 709, 709]}}, "density_of_states": {"bin_width_cm-1": 40, "percent_of_modes": [0, 2, 18, 16, 11, 3, 6, 1, 7, 7, 8, 12, 2, 0, 0, 0, 6, 2]}, "mean_frequency_cm-1": 284, "mean_frequency_by_element_cm-1": {"Nd": 124, "Rh": 164, "B": 443}, "debye_temperature_of_the_mean_frequency_K": 544, "widest_gap_cm-1": 151, "branch_groups": [{"branches": 30, "range_cm-1": [0, 290], "kinetic_energy_percent": {"Rh": 76, "Nd": 20}}, {"branches": 4, "range_cm-1": [319, 337], "kinetic_energy_percent": {"B": 87, "Rh": 12}}, {"branches": 16, "range_cm-1": [375, 493], "kinetic_energy_percent": {"B": 97}}, {"branches": 4, "range_cm-1": [644, 719], "kinetic_energy_percent": {"B": 99}}], "zero_point_energy_meV_per_atom": 52.7, "vibrational_free_energy_meV_per_atom": {"50 K": 52, "100 K": 50, "200 K": 38, "298 K": 17, "600 K": -87, "1000 K": -281}, "vibrational_entropy_J_per_K_mol_atoms": {"50 K": 1.8, "100 K": 7.0, "200 K": 16.7, "298 K": 24.4, "600 K": 40.2, "1000 K": 52.5}, "isochoric_heat_capacity_J_per_K_mol_atoms": {"50 K": 4.5, "100 K": 10.6, "200 K": 17.6, "298 K": 20.8, "600 K": 23.7, "1000 K": 24.5}, "isochoric_specific_heat_at_298_K_J_per_g_K": 0.312, "mean_on_site_force_constant_N_per_m": {"Nd": 144, "Rh": 195, "B": 134}, "rms_displacement_along_one_axis_at_298_K_Å": {"Nd": 0.066, "Rh": 0.066, "B": 0.081}, "rms_displacement_along_one_axis_at_0_K_Å": {"Nd": 0.032, "Rh": 0.034, "B": 0.063}, "rms_displacement_by_axis_at_298_K_Å": {"Nd": {"c": 0.062, "perpendicular to c": 0.068}, "Rh": {"c": 0.067, "perpendicular to c": 0.066}, "B": {"c": 0.084, "perpendicular to c": 0.08}}}, "structure": {"origin_choice": 2, "cell": {"a": 5.343, "c": 7.502}, "sites": [["Nd", "2a", 0.75, 0.25, 0.75], ["Rh", "8g", 0.25, 0.5019, 0.6071], ["B", "8g", 0.25, 0.0806, 0.9029]], "relaxed_in": "r²SCAN", "starting_structure": "a calculated one from the Materials Project"}, "ground_state": {"method": "r²SCAN", "program": "our DFT code", "energy_above_hull_meV_per_atom": 49, "magnetic_order_without_4f_moments": "none"}, "notes_on_the_results": {"notes": ["The zone's boundary is listed only where a wave doubles the cell. The softest mode there has 60% of its kinetic energy on Rh and 34% on Nd, and moves the atoms mostly perpendicular to c. Nd moves furthest.", "The remaining notes are on the crystal's structure and ground state.", "Another structure of this formula, one built by analogy with a form of NdIr₄B₄, in space group P4_2/n, lies 49 meV per atom below the crystal."]}, "run_times": {"this_property": ["Our DFT code, r²SCAN single point, 40 runs: from 8 s (18 atoms, 512 k-points) to 4.7 min (36 atoms, 256 k-points) on 16 vCPUs, summing to 61 min.", "phonopy, phonon spectrum and thermal properties from given force constants (18 atoms): 3 s on 4 vCPUs (Intel Xeon).", "phonopy, phonon density of states from given force constants (18 atoms): 2 s on 4 vCPUs (Intel Xeon).", "phonopy, phonon dispersion from given force constants (18 atoms): 2 s on 4 vCPUs (Intel Xeon).", "Together these used 16 vCPU-hours."]}}